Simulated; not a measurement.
{"formula": "Li2CaPbCl6", "space_group": "R3", "property": "refractive index and optical absorption", "method": {"name": "r²SCAN with spin–orbit coupling, by independent particles, with the shift that would give HSE06's gap without the coupling, and without excitons, local fields or phonons", "program": "dft", "known_error": "In our tests it missed 15 measured gaps of compounds of Tl, Pb or Bi by 0.4 eV on average, mostly too low, and eight refractive indices were 4% too high."}, "notes": ["Each transition is smeared by 0.1 eV, which limits how well an onset is placed.", "In our tests on five halides of Tl or Pb, HSE06's gap with the coupling was 0.4 to 1.0 eV narrower than the measured one.", "The remaining notes are on the crystal's structure and ground state.", "Without spin–orbit coupling, the gap in r²SCAN of a halide of Tl or Pb is typically about 10% too narrow.", "With spin–orbit coupling a gap in r²SCAN is usually too narrow, so it needn't be nearer the real one than the gap without."], "structure": {"cell": {"a": 6.8, "c": 18.09}, "sites": [["Li", "3a", 0, 0, 0], ["Li", "3a", 0, 0, 0.4999], ["Ca", "3a", 0, 0, 0.2013], ["Pb", "3a", 0, 0, 0.7065], ["Cl", "9b", 0.007, 0.372, 0.2635], ["Cl", "9b", 0.0097, 0.609, 0.7648]], "relaxed_in": "r²SCAN", "starting_structure": "a calculated one from the Alexandria database"}, "values": {"refractive_index_at_long_wavelengths": 1.84, "electronic_permittivity": 3.39, "refractive_index_at_589_nm": 1.89, "refractive_index_at_589_nm_by_polarisation": {"across c": 1.9, "along c": 1.87}, "birefringence_at_long_wavelengths": 0.028, "birefringence_at_589_nm": 0.032, "abbe_number": 25, "onset_of_direct_absorption_at_1_per_μm_eV": 4.5, "onset_above_band_gap_eV": 0.0, "onset_of_direct_absorption_at_10_per_μm_eV": 4.56, "direct_absorption_at_589_nm_per_μm": 0, "efficiency_of_an_ideal_solar_cell_0.5_μm_thick_by_direct_absorption_percent": 0.0}, "ground_state": {"method": "r²SCAN", "program": "dft", "energy_above_hull_meV_per_atom": 27, "magnetic_order": "none"}, "notes_on_the_results": {"notes": ["Every transition is moved up by 0.58 eV, which without the coupling would make the least direct gap 5.15 eV, as in HSE06. The coupling narrows r²SCAN's least direct gap by 0.65 eV, to 3.92 eV, which the shift makes 4.50 eV. It narrows r²SCAN's band gap by 0.64 eV, and the same change turns the 5.15 eV in HSE06 into 4.50 eV.", "All polarisations reach 1 per μm together, at 4.50 eV.", "Up to 12 eV, the mean ε₂, smoothed by 0.1 eV, has peaks of 3.1 at 4.8 eV, 3.4 at 6.4 eV, 3.9 at 7.3 eV and 3.8 at 11.1 eV.", "Without the coupling, by the same functional and shift, absorption would reach 1 per μm at 5.15 eV, which is at its band gap of 5.15 eV; the spread between polarisations would be 0.24 eV; the index at 589 nm would be 1.86; the Abbe number would be 29.7; a film's efficiency would be 0.0%."]}, "run_times": {"this_property": ["r²SCAN single point (10 atoms, 50 k-points): 16 s on 4 vCPUs (Intel Xeon).", "HSE06 single point with band energies (10 atoms, 25 k-points, bands at 4 k-points): 27 s on 16 vCPUs (Intel Xeon).", "r²SCAN+SOC single point with band energies (10 atoms, 50 k-points, with a search for the band edges over many further k-points): 22 s on 16 vCPUs (Intel Xeon).", "r²SCAN+SOC single point with independent-particle optics (10 atoms, 100 k-points, 2,700-point k-mesh for the optics, 172 bands): 3.3 min on 16 vCPUs (AMD EPYC).", "r²SCAN single point with independent-particle optics (10 atoms, 100 k-points, 2,700-point k-mesh for the optics, 86 bands): 2.3 min on 16 vCPUs (Intel Xeon).", "r²SCAN single point with independent-particle optics (10 atoms, 4×4×4 k-mesh, 86 bands, k·p interpolation between the k-points): 46 s on 4 vCPUs (Intel Xeon).", "Together these used 1.8 vCPU-hours."]}}